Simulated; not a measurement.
{"formula": "K2CuGa3Se6", "space_group": "C2/c", "property": "a calculation that gave no result", "of": "the paramagnet's gap, local moments and mass enhancement, from its d electrons' repulsion", "method": {"name": "DFT+DMFT, starting from the crystal as relaxed in r²SCAN+rVV10", "program": "Quantum ESPRESSO 7.5", "settings": {"double_counting": "fixed", "bands": "pbesol", "kelvin": 600, "anion_u": true}, "in_general": "Dynamical mean-field theory solves open d shells' density–density repulsion by quantum Monte Carlo, without magnetic order, spin–orbit coupling or correlations between atoms. It starts from DFT, with a fixed U lowering anions' p levels. U is from linear response (±0.5 eV), and J 70% of the atom's. Gaps are mostly within 1 eV of measurement (Fe₂O₃'s is nearly doubled), γ within about threefold. Some Mott insulators stay metallic. This calculation starts from PBEsol's bands. In our tests its gaps on r²SCAN's and PBEsol's bands differed by up to about 0.8 eV, either way. On r²SCAN's its γ was lower in 9 of 10 metals, typically by 15%, and so further below measurement in 8. On r²SCAN's bands over a third of the high-spin oxides of Mn, Fe and Co didn't settle, and so got no values. On PBEsol's, the fluoride MnF₂'s gap is 2 to 4 eV too narrow. Quantum ESPRESSO gives the bands and U. TRIQS gives the orbitals and lattice sums, and w2dynamics the Monte Carlo, which TRIQS repeats. Our own scripts run the loop, fit the self-energy, and derive gaps, masses and γ."}, "notes": ["Its times may leave out other runs that it had begun."], "structure": {"cell": {"a": 10.986, "b": 11.01, "c": 20.649, "beta": 97.7}, "sites": [["K", "8f", 0.0861, 0.1924, 0.0811], ["K", "8f", 0.1706, 0.4331, 0.4187], ["Cu", "8f", 0.2505, 0.3129, 0.2501], ["Ga", "4e", 0, 0.0576, 0.25], ["Ga", "4e", 0, 0.5679, 0.25], ["Ga", "8f", 0.0336, 0.1874, 0.8817], ["Ga", "8f", 0.2173, 0.437, 0.6192], ["Se", "8f", 0.0867, 0.3003, 0.5484], ["Se", "8f", 0.1008, 0.4336, 0.1814], ["Se", "8f", 0.114, 0.0569, 0.6798], ["Se", "8f", 0.1349, 0.1922, 0.3186], ["Se", "8f", 0.1497, 0.3177, 0.82], ["Se", "8f", 0.1887, 0.0741, 0.9518]], "relaxed_in": "r²SCAN+rVV10", "starting_structure": "a measured one from the Crystallography Open Database"}, "notes_on_the_results": {"notes": ["In PBEsol without spin, the d shell of Cu has under 0.25 states in the nearest 1.5 eV of the filled bands or of the empty ones. That is this method's cut-off, so it finds no open shell to correlate."]}, "run_times": {"this_calculation": ["Quantum ESPRESSO, PBEsol ground state with its orbital projections (48 atoms): 6.5 min on 16 vCPUs (AMD EPYC)."]}}